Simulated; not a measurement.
{"formula": "RbAgRe2O8", "space_group": "C2/m", "property": "Bader charges", "method": {"name": "r²SCAN, with Bader's analysis of the density", "program": "our DFT code", "known_error": "In our tests on over 100 crystals, our DFT code's and VASP's mean charges of an element differed by 0.01 e in the median, and by about 0.3 e at most, in perchlorates, where our DFT code's match a calculation with all the electrons."}, "notes": ["A Bader charge is not an oxidation state: in a salt it's usually smaller, and in an alloy it also counts how the atoms share the space.", "Our own script averages the atoms' charges, and gives any maximum of the density on a bond between two like atoms of a non-metal or metalloid to those atoms.", "The values leave out spin–orbit coupling.", "The remaining notes are on the crystal's structure and ground state.", "r²SCAN puts Cu's and Ag's filled d levels too high, so such a compound's gap is typically 0.8 to 1.5 eV too narrow, and can close."], "caution": "The crystal's structure or ground state is in some doubt; see the notes after the results.", "structure": {"cell": {"a": 10.642, "b": 5.812, "c": 7.234, "beta": 113.5}, "sites": [["Rb", "2a", 0, 0, 0], ["Ag", "2d", 0, 0.5, 0.5], ["Re", "4i", 0.2159, 0, 0.6794], ["O", "4i", 0.1601, 0, 0.4201], ["O", "4i", 0.3929, 0, 0.7854], ["O", "8j", 0.1516, 0.2416, 0.7532]], "relaxed_in": "r²SCAN", "starting_structure": "a calculated one from the Alexandria database"}, "values": {"mean_charges_e": {"Rb": 0.92, "Ag": 0.81, "Re": 2.9, "O": -0.94}, "mean_basin_volumes_Å3": {"Rb": 26.6, "Ag": 18.9, "Re": 11.7, "O": 17.0}}, "ground_state": {"method": "r²SCAN", "program": "our DFT code", "energy_above_hull_meV_per_atom": 39, "magnetic_order": "none"}, "notes_on_the_results": {"notes": ["The remaining notes are on the crystal's structure and ground state.", "The crystal's relaxation moved far from the starting structure."]}, "run_times": {"this_property": ["Our DFT code, r²SCAN single point with Bader charges (12 atoms, 200 k-points): 38 s on 4 vCPUs (Intel Xeon)."]}}